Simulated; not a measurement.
{"formula": "V2GaC", "space_group": "P6_3/mmc", "property": "barrier to an atom's migration", "of": {"atom": "V", "mechanism": "vacancy", "path": "the easiest"}, "method": {"name": "r²SCAN in a supercell, on paths from nudged elastic bands in the learned potential PET-MAD", "program": "The DFT code, with UPET 0.3.1 and ASE 3.30 for the paths"}, "notes": ["The barrier is the least energy, above the lowest form of one isolated vacancy, at which the hops that were found join into an endless path. The energy to make the vacancy, its binding to other defects, and zero-point motion are left out.", "The supercell has 72 atoms and repeats every 8.7 Å, with the crystal's lattice held. The vacancy is neutral, since the crystal is a metal.", "The potential's own values and the size corrections come from structures that the learned potential PET-MAD relaxed and DFT didn't. The potential was trained on r²SCAN.", "Only hops between V's own sites were tried, though in an alloy a path through another element's may be lower.", "Each energy has its own size correction, for the strain between the defect and its periodic copies, which the potential finds in a cell of 288 atoms.", "Fixed settings of the search for hops, unless a run says otherwise: BFGS relaxes the defect's forms to 0.015 eV/Å or for 150 steps, whichever comes first. A band starts with 5 to 9 images between its ends, and has springs of 1 eV/Å² and the improved tangent. FIRE moves it to 0.3 eV/Å or for 25 steps, and then, with its top image climbing and looser limits for the others, to 0.04 eV/Å or for 80 steps. A band that passes a resting place is split there. A top image that hasn't settled is then moved on its own, by BFGS. A hop is given up if its ends relax to other places, if over 0.12 eV/Å is left on its top image, or if an atom jumps over 2.2 Å between images. In a larger cell BFGS relaxes each form and saddle to 0.01 eV/Å or for 110 steps, with a saddle kept from moving along its band. Any band still running 120 minutes into the search is stopped, and so is any relaxation at 180 minutes.", "Fixed settings of DFT's correction of a hop: it takes up to 10 quasi-Newton steps, which start from the potential's force constants and move no atom over 0.2 Å. They end once the next is predicted to change the energy by under 0.02 eV, or 0.06 after the last that is allowed, and that change is added. A saddle whose first forces reach 0.15 eV/Å (rms) is also tested by a step off it, if any step is left."], "caution": "Some of these results are doubtful; see the notes after them.", "structure": {"cell": {"a": 2.916, "c": 12.786}, "sites": [["V", "4f", "1/3", "2/3", 0.586], ["Ga", "2c", "1/3", "2/3", 0.25], ["C", "2a", 0, 0, 0]], "relaxed_in": "r²SCAN", "starting_structure": "a calculated one from the Materials Project"}, "values": {"barrier_eV": 3.78, "path_crosses_the_crystal": "in the ab plane", "hops_calculated_in_DFT": [{"between": "two V sites", "length_Å": 2.92, "direction": "along a", "saddle_above_the_lowest_form_eV": 3.78}, {"between": "two V sites", "length_Å": 2.77, "direction": "along ⟨2 −2 1⟩", "saddle_above_the_lowest_form_eV": 4.17}], "neighbours_of_the_moving_atom": {"at_the_limiting_saddle": "3 C at 1.89 to 2.18 Å and 1 Ga at 2.42 Å", "nearest_other_atom_there": "V at 2.34 Å", "nearest_C_there_had_they_not_moved": "1.60 to 2.32 Å", "nearest_C_when_it_is_on_its_lattice_site": "3 at 2.01 Å"}, "size_correction_in_the_barrier_eV": -0.02, "by_the_learned_potential_alone": {"barrier_eV": 3.69, "energies_along_the_limiting_hop_without_size_correction_eV": [0.0, 0.99, 2.89, 3.71, 2.95, 1.05, 0.0], "limiting_hop_bows_by_Å": 0.3}}, "ground_state": {"method": "r²SCAN", "program": "dft", "energy_above_hull_meV_per_atom": 0, "magnetic_order": "none"}, "notes_on_the_results": {"notes": ["On the potential's vacancy and saddle, r²SCAN found forces of 0.13 eV/Å (rms). Relaxing them in r²SCAN moved atoms by up to 0.06 Å. That took 1 step for the vacancy and 1 step for the saddle.", "No barrier is given for all three directions, since the search in the learned potential found no path in all three directions among the hops of up to 6.2 Å that it screened. It dropped 2 of those, for lying over about 5 eV halfway or for sliding to another resting place. Longer hops weren't tried.", "The potential's own barrier is rough, as any over 3 eV is, since a potential learns few cells that are so squeezed.", "In the supercell the potential has 3.71 eV for the saddle that limits its own easiest path, and on the same structures, with no atom moved, a second potential, PET-OMat, has 3.82 eV.", "The search follows a limited number of forms and hops, and can miss a lower path. Of 5 candidate hops, 2 were followed to a saddle."]}, "run_times": {"this_property": ["The learned potential PET-MAD, relaxations and nudged elastic bands for a vacancy's hops (71 atoms, at least 2 paths, minima and saddles relaxed again with 287 atoms): 5.7 min on 16 vCPUs (Intel Xeon).", "The learned potential PET-MAD, finite-difference Hessian to precondition DFT's steps, 3 runs (71 atoms): 51 to 72 s each on 4 vCPUs, summing to 3.2 min.", "r²SCAN single point, 7 runs (71 atoms, 100 k-points): 68 s to 3.6 min each on 16 vCPUs (AMD EPYC), summing to 13 min.", "Together these used 5.3 vCPU-hours."]}}